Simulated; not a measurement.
{"formula": "V3Ir2Pt", "space_group": "P4/mmm", "property": "plasma frequency and Fermi velocity", "method": {"name": "r²SCAN", "program": "The DFT code and BoltzTraP2 26.3.1", "known_error": "In our tests on 28 metals, its plasma frequencies missed the measured ones by 13% in the median and were mostly too high, most of all in the magnets Fe and FeSn, at 1.7 and 2.6 times the measured."}, "notes": ["BoltzTraP2 interpolated the bands from 741 irreducible k-points. The sums over the Fermi surface are at 300 K, without spin–orbit coupling. The plasma frequency is Drude's, unscreened. All electrons are taken to have one mean free path λ, which isn't calculated. Correlations that make electrons heavier are left out.", "These are the figures of the magnetic order that is given, and can change much with that order."], "caution": "The crystal's structure or ground state is in some doubt; see the notes after the results.", "values": {"plasma_frequency_eV": 5.14, "rms_fermi_velocity_1e5_m_per_s": 4.0, "resistivity_times_mean_free_path_1e-16_ohm_m2": 8.3, "lowest_plasma_frequency_eV": 4.35, "highest_plasma_frequency_eV": 5.49, "resistivity_times_mean_free_path_along_best_axis_1e-16_ohm_m2": 6.93, "resistivity_times_mean_free_path_along_worst_axis_1e-16_ohm_m2": 13.7}, "structure": {"cell": {"a": 2.727, "c": 11.166}, "sites": [["V", "1a", 0, 0, 0], ["V", "2g", 0, 0, 0.3263], ["Ir", "2h", 0.5, 0.5, 0.1637], ["Pt", "1d", 0.5, 0.5, 0.5]], "relaxed_in": "r²SCAN", "starting_structure": "a calculated one from the Alexandria database"}, "ground_state": {"method": "r²SCAN", "program": "dft", "energy_above_hull_meV_per_atom": 46, "magnetic_order": "antiferromagnetic"}, "notes_on_the_results": {"notes": ["The plasma frequency is 5.49 eV in the ab plane and 4.35 along c, with a root mean square of 5.14. On their own k-mesh, these sums have 0.87 states per eV and atom at the Fermi level.", "The resistivity times λ is 6.93 × 10⁻¹⁶ Ω m² in the ab plane and 13.7 along c, with a harmonic mean of 8.30.", "The remaining notes are on the crystal's structure and ground state.", "DFT often gives a metal weak moments that the real one lacks, so this one's may not be real."]}, "run_times": {"this_property": ["r²SCAN single point with band energies, 8 runs (12 atoms, 675 k-points, spin-polarised): from 24 s (bands at 65 k-points) to 56 s (bands at 320 k-points) on 16 vCPUs (AMD EPYC), summing to 5.5 min.", "BoltzTraP2, band interpolation and Boltzmann transport, 4 runs (12 atoms, 26 bands): from 9 s (65 irreducible k-points) to 12 s (741 irreducible k-points) on 4 vCPUs (AMD EPYC), summing to 39 s.", "Together these used 91 vCPU-minutes."]}}